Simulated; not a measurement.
{"formula": "Ca2Rh2Al", "space_group": "Immm", "property": "relaxed structure and formation energy", "method": {"name": "r²SCAN", "program": "dft", "known_error": "On alloys and other crystals with few anions or none in our tests, it missed measured formation enthalpies by 0.05 eV per atom and volumes by 1.5% on average. Its competing phases and elements may have used one too. Put on one zero, their energies agreed within 0.13 meV per atom in nine of ten, but about one magnetic run in fifty ended in another state."}, "notes": ["A learned potential took the relaxation's first steps, and DFT finished it. No distortion of lower symmetry was looked for, except any that an order of spins or orbitals brings, so the crystal may be unstable against one.", "The hull is built from a list of measured and predicted phases of these elements, in the same method. Most of those were relaxed by a learned potential and then loosely by DFT, which in a few left the potential's cell as it was.", "In our tests the cohesive energies of 22 transition metals missed by 0.4 eV per atom on average, and a compound carries its elements' errors in proportion.", "The states at the Fermi level are averaged over about 0.1 eV.", "The formation energy is relative to fcc Ca, fcc Rh and fcc Al.", "Our list of phases has no other structure of this formula, so none was compared."], "values": {"formation_energy_eV_per_atom": -0.67, "energy_above_hull_meV_per_atom": 5, "cohesive_energy_eV_per_atom": 4.4, "band_gap_eV": 0.0, "states_at_fermi_level_per_eV_per_atom": 0.42, "unenhanced_sommerfeld_coefficient_mJ_per_K2_per_mol_of_atoms": 0.99, "density_g_per_cm3": 5.09, "volume_Å3_per_atom": 20.43, "magnetic_order": "none", "dimensions_of_bonding": 3, "is_polar": false, "nearest_neighbours_Å": {"Rh–Al": 2.47, "Ca–Rh": 3.01}, "neighbours": {"Ca": "6 Rh (4 at 3.01 and 2 at 3.08 Å), 4 Al (2 at 3.32 and 2 at 3.43 Å) and 5 Ca (1 at 3.60 and 4 at 3.62 Å)", "Rh": "2 Al at 2.47 Å (105° apart), 2 Rh at 2.82 and 3.02 Å and 6 Ca (4 at 3.01 and 2 at 3.08 Å)", "Al": "4 Rh at 2.47 Å and 8 Ca (4 at 3.32 and 4 at 3.43 Å)"}, "shortest_distances_of_other_pairs_Å": {"Al–Al": 3.9}, "lowest_mixture_of_other_formulas": [{"formula": "Ca5Rh2", "space_group": "C2/c", "share_of_atoms": 0.525, "formation_energy_eV_per_atom": -0.333, "structure_is_from": "Alexandria"}, {"formula": "RhAl", "space_group": "Pm-3m", "share_of_atoms": 0.4, "formation_energy_eV_per_atom": -1.167, "structure_is_from": "the Materials Project"}, {"formula": "CaRh2", "space_group": "P6_3/mmc", "share_of_atoms": 0.075, "formation_energy_eV_per_atom": -0.448, "structure_is_by_analogy": true}], "energy_above_that_mixture_meV_per_atom": 5}, "structure": {"cell": {"a": 3.901, "b": 5.837, "c": 8.974}, "sites": [["Ca", "4i", 0, 0, 0.2994], ["Rh", "4g", 0, 0.2583, 0], ["Al", "2b", 0, 0.5, 0.5]], "relaxed_in": "r²SCAN", "before_relaxation": {"source": "a calculated one from the Alexandria database", "space_group": "Immm", "cell": {"a": 3.884, "b": 5.948, "c": 9.006}, "sites": [["Ca", "4i", 0, 0, 0.2988], ["Rh", "4g", 0, 0.2581, 0], ["Al", "2b", 0, 0.5, 0.5]]}}, "notes_on_the_results": {"notes": ["The relaxed crystal is itself among the listed phases, one from Alexandria.", "No lower state came from starting with parallel spins."]}, "run_times": {"relaxation_and_ground_state": ["The learned potential PET-MAD, first guess at the structure, which DFT may not use (5 atoms): 15 s on 4 vCPUs (AMD EPYC).", "r²SCAN single point, 5 runs (5 atoms): from 3 s (288 k-points, light settings) to 10 s (864 k-points) on 4 vCPUs, summing to 35 s.", "r²SCAN relaxation, 2 runs (5 atoms): 8 s (384 k-points, 5 steps) and 13 s (864 k-points, 4 steps) on 4 vCPUs (Intel Xeon 6975P-C).", "r²SCAN single point with band energies (5 atoms, 576 k-points, bands at 348 k-points): 14 s on 4 vCPUs (Intel Xeon 6975P-C).", "Together these used 5.7 vCPU-minutes."]}}